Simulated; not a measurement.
{"formula": "La2RhSi", "space_group": "P2_1/m", "property": "plasma frequency and Fermi velocity", "method": {"name": "r²SCAN", "program": "The DFT code and BoltzTraP2 26.3.1", "known_error": "In our tests on 28 metals, its plasma frequencies missed the measured ones by 13% in the median and were mostly too high, most of all in the magnets Fe and FeSn, at 1.7 and 2.6 times the measured."}, "notes": ["BoltzTraP2 interpolated the bands from 2134 irreducible k-points. The sums over the Fermi surface are at 300 K, without spin–orbit coupling. The plasma frequency is Drude's, unscreened. All electrons are taken to have one mean free path λ, which isn't calculated. Correlations that make electrons heavier are left out."], "structure": {"cell": {"a": 5.406, "b": 4.45, "c": 8.466, "beta": 98.45}, "sites": [["La", "2e", 0.2269, 0.25, 0.406], ["La", "2e", 0.7221, 0.25, 0.9432], ["Rh", "2e", 0.65, 0.25, 0.293], ["Si", "2e", 0.188, 0.25, 0.767]], "relaxed_in": "r²SCAN", "starting_structure": "a calculated one from the Alexandria database"}, "values": {"plasma_frequency_eV": 2.5, "rms_fermi_velocity_1e5_m_per_s": 2.86, "resistivity_times_mean_free_path_1e-16_ohm_m2": 24.2, "lowest_plasma_frequency_eV": 2.0, "highest_plasma_frequency_eV": 2.78, "resistivity_times_mean_free_path_along_best_axis_1e-16_ohm_m2": 20.1, "resistivity_times_mean_free_path_along_worst_axis_1e-16_ohm_m2": 36.6}, "ground_state": {"method": "r²SCAN", "program": "dft", "energy_above_hull_meV_per_atom": 35, "magnetic_order": "none"}, "notes_on_the_results": {"notes": ["The plasma frequency is 2.78 eV along b, 2.65 at 5° from a and 2.00 at 5° from the normal to the ab plane, with a root mean square of 2.50. On their own k-mesh, these sums have 0.74 states per eV and atom at the Fermi level.", "The resistivity times λ is 20.1 × 10⁻¹⁶ Ω m² along b, 21.2 at 11° from a and 36.6 at 11° from the normal to the ab plane, with a harmonic mean of 24.2."]}, "run_times": {"this_property": ["r²SCAN single point with band energies, 8 runs (8 atoms, 240 k-points): from 13 s (bands at 116 k-points) to 50 s (bands at 1,067 k-points) on 16 vCPUs, summing to 3.4 min.", "BoltzTraP2, band interpolation and Boltzmann transport, 4 runs (8 atoms, 6 bands): from 2 s (116 irreducible k-points) to 22 s (2,134 irreducible k-points) on 4 vCPUs (AMD EPYC), summing to 32 s.", "Together these used 57 vCPU-minutes."]}}